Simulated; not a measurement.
{"step": "Al(C2H5)2F* → Al(C2H5)F* + C2H5*", "face": "D0₂₃-ZrAl₃(110)", "about": "Part of a network of reactions for the thermal atomic layer deposition of ZrAl3 on itself. The slab was cut from the crystal at rev-vdW-DF2's lattice (a = 4.007, c = 17.296 Å), and is 8.6 Å thick, with its lowest 57% of atoms held and Al outermost. In rev-vdW-DF2 it had the lowest surface energy of 26 endings of 5 low-index faces that aren't polar, each in its smallest cell, at chemical potentials midway between those of the film's equilibria with its two neighbouring solids. In rev-vdW-DF2's tests of this slab with Cl, CO and an adatom, a finer k-mesh than the energies' moved an energy of adsorption by up to 0.03 eV (1.9%), a wider cell (where the site was the same) by 0.01 eV (0.7%), and more held layers by 0.05 eV (3.6%), where the percentages are of those energies' mean size. The film is taken to be this form of the crystal, though it may grow in another, or be amorphous.", "method": "Plane-wave PAW DFT in our DFT code. rev-vdW-DF2 made the structures and vibrations, from starts that learned potentials proposed, and r²SCAN+rVV10, optB88-vdW and RPBE are single points on those structures. optB88-vdW is close kin to rev-vdW-DF2, so their agreement shows little, and RPBE has no dispersion, so it binds large fragments too weakly. A star marks what is adsorbed. Each fragment is alone in its cell on a clean face, where a film that grows is crowded and rough. Energies are electronic, with no zero-point energy unless they say so. The slab is Al66Zr18, with its lowest 48 atoms held, in a cell of 1.47 nm² by 27.5 Å, with a dipole correction. Its k-mesh is 2×2 shifted for structures and 3×3 shifted for energies, which are extrapolated from a Gaussian smearing of 0.2 eV. Each energy had a search for lower electronic states. rev-vdW-DF2's also tested for a magnet, and the other methods have spin only where it found one. Wavenumbers are with the slab held still, so by the reduced mass the stretch of a bond to one of its atoms is too low, by up to about half where that atom is much the lighter. Reactants and products are each at their lowest found, and apart, from runs that aren't among those timed here. Free molecules and solids were relaxed in rev-vdW-DF2 too, in cells and meshes of their own, and each method has one cutoff for them and the slab. Atoms count as bonded within 1.22 times the sum of their covalent radii plus 0.1 Å, and hollows of different stacking aren't told apart.", "search": "The learned potential PET-MAD began 18 scans and 40 guesses with the bonds half made, and refined the lowest, which it also tried at 24 other places. Another learned potential climbed from 32 copies of the lowest tops. DFT tried 3 of the lowest paths, and a lower one may exist. Moves between sites and conformers are taken to be faster than the step. One calculator jumped between all these structures, which is the likely cause of any warning on its trajectory's energy.", "known_errors": ["Against 15 barriers of small molecules on Ru, Rh, Ir and NiAl, derived from measurements (three are those of functionals that match molecular beams, one of them RPBE), the mean absolute error was 0.41 eV (46% of the mean size) in rev-vdW-DF2, 0.50 (55%) in r²SCAN+rVV10, 0.35 (39%) in optB88-vdW and 0.16 (18%) in RPBE. On average rev-vdW-DF2 put the 7 from the gas 0.56 eV (77%) too low, the 5 splittings on the surface 0.29 eV (31%) too low and the 3 recombinations 0.28 eV (22%) too high. In rev-vdW-DF2, 29 differences between them of over 0.2 eV (0.87 on average) were 58% off, and 86% had the right sign. So rev-vdW-DF2 missed our pass mark (0.2 eV and 25%, with differences under 50% off and 85% right in sign). RPBE met it. Trends between faces are barely tested. No measured case had a halogen, a precursor or a large ligand, or was on Mo or a silicide.", "In all 26 whole reactions that were checked against tabulated enthalpies (of metal halides, carbonyls and RuO₄), all four methods put the way from the gaseous precursor to the film too far uphill, by a mean 1.6 to 1.9 eV a molecule (47% to 57% of the mean size). Their spread doesn't show this error, and how it's shared among the steps is unknown.", "A random 162 steps were searched again on PET-MAD alone, about three times as hard and from another seed. In rev-vdW-DF2 its top was over 0.1 eV lower (about 14% of a typical barrier) in 24, and that much higher in 11. Only 10 of the lower ones were converged saddles that lead to the products, and those were at most 0.5 eV lower.", "As a test of the program alone, VASP made r²SCAN+rVV10 single points on the same structures for 1099 steps of smaller fragments without spin. Its barriers differed from our DFT code's by a mean 0.004 eV (0.6% of their mean size), and by at most 0.03."], "outcome": "The top is a saddle that was converged on DFT's forces, with a negative curvature along its mode. DFT relaxations from its two sides gave the structures before and after it. Those could stop at 0.05 eV/Å, so either may be a shelf and no true minimum.", "top_above_the_reactants_eV": {"rev-vdW-DF2": 0.0, "r²SCAN+rVV10": 0.03, "optB88-vdW": 0.0, "RPBE": 0.0, "range": "0.03 eV, of values near zero (0.03 eV without RPBE)"}, "top_above_the_free_molecule_eV": {"rev-vdW-DF2": -1.69, "r²SCAN+rVV10": -1.92, "optB88-vdW": -1.69, "RPBE": -0.71, "range": "1.21 eV, 81% of their mean size (0.23 eV without RPBE)", "signs": "agree"}, "reaction_energy_eV": {"rev-vdW-DF2": -0.06, "r²SCAN+rVV10": 0.06, "optB88-vdW": -0.07, "RPBE": -0.19, "range": "0.25 eV, of values near zero (0.13 eV without RPBE)", "signs": "differ"}, "rates": {"about": "By transition-state theory, at kT/h over the highest in free energy of the top and the two sides, with no tunnelling, diffusion or count of equivalent paths. Where two fragments meet, a constant is per site, and is to be multiplied by both coverages. The adsorbate's atoms vibrate harmonically on a rigid slab, with imaginary modes and those under 50 cm⁻¹ raised to that, which understates the entropy of what is loosely bound.", "°C": [200, 300, 400], "forward": {"rev-vdW-DF2_zero_point_change_to_the_top_eV": -0.01, "rev-vdW-DF2_prefactor_over_the_top_at_300_°C_per_s": "2.7e+12", "log10_rate_constant_per_s": {"rev-vdW-DF2": [12.5, 12.5, 12.5], "r²SCAN+rVV10": [12.2, 12.2, 12.3], "optB88-vdW": [12.5, 12.5, 12.5], "RPBE": [12.5, 12.5, 12.5], "range": [0.3, 0.3, 0.2], "range_without_RPBE": [0.3, 0.3, 0.2]}}, "backward": {"rev-vdW-DF2_zero_point_change_to_the_top_eV": 0.0, "rev-vdW-DF2_prefactor_over_the_top_at_300_°C_per_s": "5.1e+11", "log10_rate_constant_per_s": {"rev-vdW-DF2": [11.0, 11.1, 11.2], "r²SCAN+rVV10": [12.1, 12.0, 12.0], "optB88-vdW": [10.9, 11.1, 11.1], "RPBE": [9.7, 10.0, 10.3], "range": [2.4, 2.0, 1.7], "range_without_RPBE": [1.2, 0.9, 0.9]}}, "from_the_gas": {"about": "Of an ideal gas that is trapped at every collision, and then either leaves or takes this step, on 15 sites a nm².", "collisions_per_site_and_s_at_10_Pa": [7900.0, 7200.0, 6600.0], "log10_chance_per_collision": {"rev-vdW-DF2": [0.0, 0.0, 0.0], "r²SCAN+rVV10": [0.0, 0.0, 0.0], "optB88-vdW": [0.0, 0.0, 0.0], "RPBE": [0.0, -0.4, -1.0], "range": [0.0, 0.4, 1.0], "range_without_RPBE": [0.0, 0.0, 0.0]}}}, "in_rev-vdW-DF2": {"apart": {"Al(C2H5)2F*": "Al to 2 Al and 1 Zr; C to 1 Al; F to 1 Al", "Al(C2H5)F*": "Al to 4 Al and 1 Zr; F to 1 Al", "C2H5*": "C to 1 Al"}, "along_the_path": {"before": {"eV_against_the_top_on_the_structures_mesh": 0.0, "parting_Al1–C2_Å": 2.31, "bonded": "Al to 2 Al and 1 Zr; C to 1 Al; F to 1 Al"}, "top": {"eV_against_the_top_on_the_structures_mesh": 0.0, "parting_Al1–C2_Å": 2.56, "bonded": "Al to 2 Al and 1 Zr; C to 1 Al; F to 1 Al"}, "after": {"eV_against_the_top_on_the_structures_mesh": -0.03, "parting_Al1–C2_Å": 3.19, "bonded": "Al to 3 Al and 1 Zr; C to 1 Al; F to 1 Al"}}, "at_the_top": {"bonds_to_the_slab_Å": {"Al1–Al(s)": [2.7, 2.76], "Al1–Zr(s)": [2.88], "C2–Al(s)": [2.1], "F16–Al(s)": [1.89]}, "own_bonds_Å": {"C2–C5": 1.53, "Al1–C9": 1.98, "C9–C12": 1.53, "Al1–F16": 1.88}, "bader_charge_e": -1.2, "bader_charges_e": {"Al1": 1.24, "C2": -0.72, "C5": 0.03, "C9": -0.66, "C12": 0.04, "F16": -0.97}, "work_function_eV": {"clean": 4.21, "with_it": 4.08}, "d_band_centre_of_the_bonded_atoms_when_clean_eV": 1.24, "largest_move_of_a_slab_atom_Å": 0.18, "wavenumbers_cm-1": "45i 37 57 70 89 114 135 145 163 195 206 230 236 280 351 399 430 526 574 592 870 899 934 942 984 989 1159 1172 1190 1212 1359 1362 1383 1401 1418 1440 1448 1457 2879 2881 2896 2916 2922 2929 2944 2974 2982 2999", "structure_Å": "Al1 0.00 0.00 1.41; C2 2.42 -0.09 2.25; H3 3.28 -0.78 2.37; H4 1.67 -0.58 2.90; C5 2.77 1.29 2.82; H6 2.02 2.06 2.56; H7 3.74 1.65 2.42; H8 2.88 1.27 3.91; C9 -0.78 0.91 2.98; H10 -1.88 0.87 2.79; H11 -0.53 1.98 2.94; C12 -0.48 0.33 4.37; H13 0.58 0.46 4.64; H14 -1.07 0.83 5.16; H15 -0.71 -0.74 4.42; F16 -0.05 -1.83 1.82; Zr(s) -0.14 0.14 -1.46; Al(s) 2.37 -0.31 0.17; Al(s) 0.34 -2.38 0.05"}}, "notes": ["No barrier was sought between the gas and its adsorbed state.", "In r²SCAN+rVV10 the top lies below the reactants or the products, so the barrier is only the rise to the higher of those."], "run_times": ["a search for a fragment's poses with the learned potential PET-MAD (100 atoms): 995 s on 16 vCPUs (AMD EPYC).", "a search for a step's saddles with the learned potential PET-MAD (100 atoms): 1,114 s on 16 vCPUs (Intel Xeon).", "rev-vdW-DF2 search for a saddle and its ends in our DFT code, with the learned potential PET-MAD choosing the steps, 2 runs (100 atoms): 555 to 770 s each on 16 vCPUs (Intel Xeon).", "rev-vdW-DF2 relaxation of a slab in our DFT code (84 atoms): 34 s on 16 vCPUs (Intel Xeon).", "rev-vdW-DF2 single point on a slab in our DFT code, with a search for lower electronic states, 3 runs (84 to 100 atoms): 20 to 577 s each on 16 vCPUs (AMD EPYC, Intel Xeon).", "r²SCAN+rVV10 single point on a slab in our DFT code, with a search for lower electronic states, 2 runs (84 to 100 atoms): 112 to 136 s each on 16 vCPUs (AMD EPYC).", "optB88-vdW single point on a slab in our DFT code, with a search for lower electronic states, 2 runs (84 to 100 atoms): 63 to 71 s each on 16 vCPUs (AMD EPYC, Intel Xeon).", "RPBE single point on a slab in our DFT code, with a search for lower electronic states, 2 runs (84 to 100 atoms): 30 to 81 s each on 16 vCPUs (AMD EPYC, Intel Xeon).", "searches for saddles and their ends with a learned potential, and not DFT (100 atoms): 42 s on one shared H100.", "rev-vdW-DF2 force constants of an adsorbate by finite differences in our DFT code, 3 runs (100 atoms): 924 to 1,347 s each on 16 vCPUs (Intel Xeon)."]}